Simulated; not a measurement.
{"fragment": "CH3C(CH2)NCCHN", "formula": "C5H6N2", "face": "CoSi(100)", "about": "Part of a network of reactions for the thermal atomic layer deposition of CoSi on itself. The slab was cut from the crystal at rev-vdW-DF2's lattice (a = 4.419 Å), and is 7.5 Å thick, with its lowest 50% of atoms held and Co and Si outermost. In rev-vdW-DF2 it had the lowest surface energy, by only 1 to 3%, of 29 endings of 6 low-index faces that aren't polar, each in its smallest cell, at chemical potentials midway between those of the film's equilibria with its two neighbouring solids. In rev-vdW-DF2's tests of this slab with Cl, CO and an adatom, a finer k-mesh than the energies' moved an energy of adsorption by up to 0.008 eV (0.5%), a wider cell (where the site was the same) by 0.005 eV (0.3%), and more held layers by 0.01 eV (0.7%), where the percentages are of those energies' mean size. The clean slab has no moment in rev-vdW-DF2, but r²SCAN+rVV10 has a magnetic state that is 20 meV an atom lower, which isn't used.", "method": "Plane-wave PAW DFT. rev-vdW-DF2 made the structures and vibrations, from starts that learned potentials proposed, and r²SCAN+rVV10, optB88-vdW and RPBE are single points on those structures. optB88-vdW is close kin to rev-vdW-DF2, so their agreement shows little, and RPBE has no dispersion, so it binds large fragments too weakly. A star marks what is adsorbed. Each fragment is alone in its cell on a clean face, where a film that grows is crowded and rough. Energies are electronic, with no zero-point energy unless they say so. The slab is Co48Si48, with its lowest 48 atoms held, in a cell of 1.17 nm² by 25 Å, with a dipole correction. Its k-mesh is 2×2 shifted for structures and 3×3 for energies, which are extrapolated from a Gaussian smearing of 0.2 eV. Each energy had a search for lower electronic states. rev-vdW-DF2's also tested for a magnet, and the other methods have spin only where it found one. Free molecules and solids were relaxed in rev-vdW-DF2 too, in cells and meshes of their own, and each method has one cutoff for them and the slab. Atoms count as bonded within 1.22 times the sum of their covalent radii plus 0.1 Å, and hollows of different stacking aren't told apart. Wavenumbers are with the slab held still, so by the reduced mass the stretch of a bond to one of its atoms is too low, by up to about half where that atom is much the lighter.", "search": "The learned potential PET-MAD relaxed 112 starts, which were made by docking it at random sites. It then tried 96 changes to the lowest. Another learned potential relaxed 144 more starts. DFT relaxed 5 of the proposed structures.", "known_errors": ["Against 9 binding energies of H, O and small molecules on Ru, Rh and Ir, derived from measurements, the mean absolute error was 0.33 eV (29% of the mean size) in rev-vdW-DF2, 0.49 (43%) in r²SCAN+rVV10, 0.33 (29%) in optB88-vdW and 0.29 (25%) in RPBE. In rev-vdW-DF2, all of them were too strong. RPBE's error is mostly that of NH₃ and two alkanes, which it binds too weakly or not at all. In rev-vdW-DF2, 7 differences between them of over 0.2 eV (0.61 on average) were 25% off, and 100% had the right sign. So rev-vdW-DF2 missed our pass mark (0.2 eV and 25%, with differences under 50% off and 85% right in sign). Trends between faces are barely tested. No measured case had a halogen, a precursor or a large ligand, or was on Mo or a compound.", "A random 75 early fragments were searched again, about three times as hard and from another seed. In rev-vdW-DF2 that found a state over 0.1 eV lower (3% of a mean formation energy) in 6 of them, by at most 0.8 eV. The larger ones among them had had about 50 to 65 starts on PET-MAD, where later ones have 112."], "first_starts_that_became_something_else_on_PET-MAD": {"CH3C(CH2)NCCN* + H*": 5, "CH3C(CH2)NC* + HCN*": 1, "cyclo[C(CH3)CH2C(CHN)N]*": 1, "cyclo[C(CH3)CH2NCHCN]*": 1}, "formation_energy_eV": {"reaction": "5 CH4(g) + 2 NH3(g) → CH3C(CH2)NCCHN* + 10 H2(g)", "rev-vdW-DF2": 5.62, "r²SCAN+rVV10": 6.27, "optB88-vdW": 5.62, "RPBE": 8.18, "range": "2.56 eV, 40% of their mean size (0.65 eV without RPBE)", "signs": "agree"}, "in_rev-vdW-DF2": {"bonded": "C to 1 Co (×4); N to 1 Si; N to 1 Co and 1 Si", "bonds_to_the_slab_Å": {"C1–Co(s)": [2.1], "C4–Co(s)": [2.18], "N9–Si(s)": [1.84], "C10–Co(s)": [1.98], "C11–Co(s)": [2.12], "N13–Si(s)": [1.77], "N13–Co(s)": [2.04]}, "own_bonds_Å": {"C1–C4": 1.41, "C4–C5": 1.51, "C4–N9": 1.43, "N9–C10": 1.38, "C10–C11": 1.44, "C11–N13": 1.35}, "bader_charge_e": -1.98, "bader_charges_e": {"C1": -0.14, "C4": 0.24, "C5": 0.03, "N9": -1.38, "C10": 0.15, "C11": 0.38, "N13": -1.44}, "work_function_eV": {"clean": 4.79, "with_it": 4.44}, "d_band_centre_of_the_bonded_atoms_when_clean_eV": -1.15, "largest_move_of_a_slab_atom_Å": 0.18, "poses_and_their_eV_above_it_on_the_structures_mesh": [["C to 1 Co (×4); N to 1 Si; N to 1 Co and 1 Si", 0.0], ["C to 1 Co (×3); N to 1 Co and 1 Si (×2); C to 2 Co and 1 Si", 0.09], ["C to 1 Si; C to 1 Co; N to 1 Co and 1 Si", 0.56], ["C to 1 Co (×2); N to 1 Si; C to 2 Co; N to 1 Co and 1 Si", 0.63], ["C to 1 Co (×2); N to 1 Si; C to 2 Co; N to 1 Co and 1 Si", 0.67]], "structure_Å": "C1 0.00 0.00 2.00; H2 -0.20 0.94 2.52; H3 1.04 -0.32 2.00; C4 -1.04 -0.95 1.97; C5 -2.31 -0.71 2.74; H6 -3.21 -1.07 2.23; H7 -2.41 0.37 2.93; H8 -2.24 -1.21 3.72; N9 -0.72 -2.27 1.52; C10 -1.64 -3.22 1.10; C11 -2.80 -3.61 1.84; H12 -3.03 -3.19 2.82; N13 -3.57 -4.63 1.38; Co(s) -0.72 -0.02 0.03; Si(s) 0.40 -2.26 0.05; Co(s) -1.28 -3.85 -0.73; Co(s) -3.82 -3.11 0.04; Si(s) -2.84 -5.50 0.02"}, "run_times": ["a search for a fragment's poses with the learned potential PET-MAD (109 atoms): 997 s on 16 vCPUs (AMD EPYC).", "relaxations with a learned potential, and not DFT (109 atoms): 25 s on one shared H100.", "rev-vdW-DF2 relaxation of a slab, 6 runs (96 to 109 atoms): 26 to 188 s each on 16 vCPUs (AMD EPYC, Intel Xeon).", "rev-vdW-DF2 single point on a slab, with a search for lower electronic states, 4 runs (96 to 109 atoms): 18 to 1,404 s each on 16 vCPUs (AMD EPYC, Intel Xeon).", "r²SCAN+rVV10 single point on a slab, with a search for lower electronic states, 2 runs (96 to 109 atoms): 173 to 686 s each on 16 vCPUs (AMD EPYC, Intel Xeon).", "optB88-vdW single point on a slab, with a search for lower electronic states, 2 runs (96 to 109 atoms): 42 to 120 s each on 16 vCPUs (AMD EPYC, Intel Xeon).", "RPBE single point on a slab, with a search for lower electronic states, 2 runs (96 to 109 atoms): 36 to 56 s each on 16 vCPUs (AMD EPYC).", "rev-vdW-DF2 force constants of an adsorbate by finite differences in the DFT code, 3 runs (109 atoms): 558 to 1,367 s each on 16 vCPUs (AMD EPYC, Intel Xeon)."]}